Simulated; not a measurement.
{"formula": "Cs2Mg(SeO4)2·6H2O", "space_group": "P2_1/c", "property": "Bader charges", "method": {"name": "r²SCAN, with Bader's analysis of the density", "program": "our DFT code", "known_error": "In our tests on over 100 crystals, our DFT code's and VASP's mean charges of an element differed by 0.01 e in the median, and by about 0.3 e at most, in perchlorates, where our DFT code's match a calculation with all the electrons."}, "notes": ["Sites are numbered by element in the order of the structure's list, and are given only where an element's atoms differ by 0.05 e or more.", "A Bader charge is not an oxidation state: in a salt it's usually smaller, and in an alloy it also counts how the atoms share the space.", "Our own script averages the atoms' charges, and gives any maximum of the density on a bond between two like atoms of a non-metal or metalloid to those atoms.", "The remaining notes are on the crystal's structure and ground state.", "The gap in r²SCAN is typically 20 to 30% too narrow, by our tests."], "structure": {"cell": {"a": 6.473, "b": 12.997, "c": 9.483, "beta": 106.05}, "sites": [["Cs", "4e", 0.3477, 0.1487, 0.6332], ["Mg", "2a", 0, 0, 0], ["H", "4e", 0.0108, 0.6799, 0.6488], ["H", "4e", 0.0742, 0.5939, 0.7678], ["H", "4e", 0.0908, 0.1276, 0.2326], ["H", "4e", 0.3134, 0.0942, 0.2055], ["H", "4e", 0.3333, 0.5582, 0.4017], ["H", "4e", 0.3142, 0.6351, 0.5221], ["Se", "4e", 0.2597, 0.6447, 0.1013], ["O", "4e", 0.0068, 0.1062, 0.8347], ["O", "4e", 0.0404, 0.6859, 0.1413], ["O", "4e", 0.16, 0.1061, 0.1578], ["O", "4e", 0.1974, 0.5728, 0.9531], ["O", "4e", 0.2853, 0.5632, 0.4908], ["O", "4e", 0.4068, 0.5749, 0.2384], ["O", "4e", 0.4051, 0.7439, 0.0784]], "relaxed_in": "r²SCAN", "starting_structure": "a measured one from the Crystallography Open Database"}, "values": {"mean_charges_e": {"Cs": 0.91, "Mg": 1.78, "H": 0.64, "Se": 2.95, "O": -1.22}, "charges_of_unlike_sites_e": {"O1": -1.31, "O2": -1.16, "O3": -1.31, "O4": -1.15, "O5": -1.31, "O6": -1.16, "O7": -1.16}, "mean_basin_volumes_Å3": {"Cs": 37.1, "Mg": 4.7, "H": 1.8, "Se": 8.7, "O": 18.6}}, "ground_state": {"method": "r²SCAN", "program": "our DFT code", "energy_above_hull_meV_per_atom": 0, "magnetic_order": "none"}, "run_times": {"this_property": ["Our DFT code, r²SCAN single point with Bader charges (62 atoms, 48 k-points): 25 s on 16 vCPUs (AMD EPYC)."]}}